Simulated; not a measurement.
{"material": "β-Al₀.₇₅In₀.₅Ga₀.₇₅O₃/β-Al₀.₇₅Ga₁.₂₅O₃ on β-Ga₂O₃(−201)", "family": "junctions of β-Ga₂O₃'s alloys", "design": {"substrate": "beta-Ga2O3", "face": "-201", "first": "beta-Al0.75In0.5Ga0.75O3", "second": "beta-Al0.75Ga1.25O3"}, "junction": "β-Al₀.₇₅In₀.₅Ga₀.₇₅O₃/β-Al₀.₇₅Ga₁.₂₅O₃ on β-Ga₂O₃(−201)", "structure": "β-gallia", "substrate": "β-Ga₂O₃", "face": "(−201)", "method": {"program": "dft", "version": "0.2.0 for most permittivities and relaxations of superlattices", "settings": "PAW at 520 eV. Each layer is relaxed in r²SCAN as a strained bulk crystal. Its band edges are those of a dielectric-dependent hybrid, which is PBE0 with its share of exact exchange set once to the inverse of the layer's electronic permittivity in r²SCAN. r²SCAN adds the shifts from a finer k-mesh and from spin–orbit coupling. The potentials at the atoms of an r²SCAN superlattice line up the two layers, whose middles are held while the interfaces relax, and the barriers are the mean of its two interfaces'."}, "check_against_measurements": {"summary": "The barrier for electrons was compared with 10 measured junctions of β-(Al,Ga)₂O₃ on β-Ga₂O₃ (Bhuiyan et al., 2020, 2021 and 2023; Wakabayashi et al., 2018), each a valence offset from photoemission plus measured gaps, with up to 52% Al, which was rounded to eighths. Its mean error was 0.07 eV in a value and 0.12 eV in a change between two junctions, but nine of the ten come from one laboratory and are uncertain by 0.15 to 0.2 eV, and four are on (100), which isn't offered here since its calculated value depends by up to 0.2 eV on where the alloy's cell is cut. The barrier for holes, on which the type of alignment rests, failed its check, and the face's effect, alloys with In or more Al, other substrates and the gaps are unchecked.", "properties": {"barrier for electrons": {"bar": "met", "least_change_taken_as_resolved": "0.2 eV"}}, "failed": {"barrier for holes": "an error in a change of 0.133 eV, against a bar of 0.06 and 0.125 for predicting no change"}}, "warnings": "An alloy is one small ordered cell, the interfaces are undoped, and the atoms don't vibrate. Whether a layer could be grown, or would relax its strain, separate or take another structure, is untested.", "definitions": "The barrier for electrons is the second layer's conduction edge less the first's, and that for holes is the first's valence edge less the second's. Of the four methods, the last is the result, and the only one that the check against measurements speaks of. The substrate only sets the lattice in the plane. Strain is positive under tension, against a lattice that in an alloy is interpolated linearly between calculated ones.", "barriers_from_the_first_layer_into_the_second_eV": {"r²SCAN": {"electrons": 0.287, "holes": 0.371}, "HSE06": {"electrons": 0.326, "holes": 0.372}, "dielectric-dependent hybrid": {"electrons": 0.359, "holes": 0.404}, "that hybrid with spin–orbit coupling": {"electrons": 0.359, "holes": 0.403}}, "calculated_alignment": "straddling (type I)", "layers": [{"material": "β-Al₀.₇₅In₀.₅Ga₀.₇₅O₃", "is_an_ordered_model_of_an_alloy": true, "strains_along_the_cell_vectors_in_the_plane_percent": [-2.07, -1.46], "principal_strains_in_the_plane_percent": [-2.07, -1.46], "strain_along_the_growth_percent": 1.88, "mean_bonds_A": {"In–O": 2.128, "Al–O": 1.963, "Al–O in tetrahedra": 1.797, "Ga–O in tetrahedra": 1.835}, "electronic_permittivity_r2scan": 3.53, "share_of_exact_exchange": 0.283, "orbitals_of_the_edges_r2scan": {"valence": {"O 2p": 0.971, "Al 3p": 0.011}, "conduction": {"O 2s": 0.271, "O 2p": 0.115, "In 5s": 0.23, "In 5p": 0.02, "Al 3s": 0.089, "Al 3p": 0.005, "Ga 4s": 0.263, "Ga 4p": 0.007}}, "gap_eV": {"r²SCAN": 2.822, "HSE06": 3.907, "dielectric-dependent hybrid": 4.968, "that hybrid with spin–orbit coupling": 4.969}, "structure_before_relaxing_A": {"symbols": ["O", "O", "O", "O", "O", "O", "O", "O", "O", "O", "O", "O", "In", "Al", "In", "Al", "Al", "Ga", "Ga", "Ga"], "cell": [[14.736743, 0.0, 0.0], [0.0, 3.039, 0.0], [3.493066, 0.0, 4.76209]], "positions": [[3.307452, 0.0, 1.033373], [10.675824, 1.5195, 1.033373], [13.073655, 0.0, 1.04766], [5.705284, 1.5195, 1.04766], [8.235087, 0.0, 1.261954], [15.603459, 1.5195, 1.261954], [9.994722, 0.0, 3.500136], [2.626351, 1.5195, 3.500136], [5.156154, 0.0, 3.71443], [12.524526, 1.5195, 3.71443], [14.922358, 0.0, 3.728716], [7.553986, 1.5195, 3.728716], [5.031451, 0.0, 0.028573], [12.399823, 1.5195, 0.028573], [13.198358, 0.0, 4.733517], [5.829987, 1.5195, 4.733517], [14.755267, 0.0, 1.833405], [7.386895, 1.5195, 1.833405], [3.474543, 0.0, 2.928685], [10.842914, 1.5195, 2.928685]]}, "structure_after_relaxing_A": {"symbols": ["O", "O", "O", "O", "O", "O", "O", "O", "O", "O", "O", "O", "In", "Al", "In", "Al", "Al", "Ga", "Ga", "Ga"], "cell": [[14.736743, 0.0, 0.0], [0.0, 3.039, 0.0], [3.438924, 0.0, 4.799761]], "positions": [[3.089335, 0.0, 1.100746], [10.900705, 1.5195, 0.989196], [13.217814, 0.0, 0.923237], [5.623313, 1.5195, 1.286931], [8.135733, 0.0, 1.349342], [15.516596, 1.5195, 1.304509], [10.026063, 0.0, 3.420957], [2.610803, 1.5195, 3.532904], [5.0115, -0.0, 3.914418], [12.531622, 1.5195, 3.52075], [15.066749, -0.0, 3.648395], [7.290497, 1.5195, 3.801365], [4.980362, 0.0, 0.026144], [12.569222, 1.5195, -0.038814], [13.206, 0.0, 4.752281], [5.606332, 1.5195, 4.8824], [14.766999, -0.0, 1.838997], [7.291185, 1.5195, 1.963509], [3.436348, -0.0, 2.952761], [10.879495, 1.5195, 2.827583]]}}, {"material": "β-Al₀.₇₅Ga₁.₂₅O₃", "is_an_ordered_model_of_an_alloy": true, "strains_along_the_cell_vectors_in_the_plane_percent": [1.42, 1.6], "principal_strains_in_the_plane_percent": [1.42, 1.6], "strain_along_the_growth_percent": -1.12, "mean_bonds_A": {"Al–O": 1.952, "Ga–O": 2.003, "Ga–O in tetrahedra": 1.851}, "electronic_permittivity_r2scan": 3.48, "share_of_exact_exchange": 0.288, "orbitals_of_the_edges_r2scan": {"valence": {"O 2p": 0.984, "Ga 3d": 0.01}, "conduction": {"O 2s": 0.306, "O 2p": 0.051, "Al 3s": 0.138, "Ga 4s": 0.497, "Ga 4p": 0.007}}, "gap_eV": {"r²SCAN": 3.48, "HSE06": 4.606, "dielectric-dependent hybrid": 5.731, "that hybrid with spin–orbit coupling": 5.731}, "structure_before_relaxing_A": {"symbols": ["O", "O", "O", "O", "O", "O", "O", "O", "O", "O", "O", "O", "Al", "Al", "Al", "Ga", "Ga", "Ga", "Ga", "Ga"], "cell": [[14.736743, 0.0, 0.0], [0.0, 3.039, 0.0], [3.354943, 0.0, 4.591424]], "positions": [[3.277479, 0.0, 0.996339], [10.645851, 1.5195, 0.996339], [13.043268, 0.0, 1.010113], [5.674897, 1.5195, 1.010113], [8.198485, 0.0, 1.216727], [15.566856, 1.5195, 1.216727], [9.893202, 0.0, 3.374697], [2.52483, 1.5195, 3.374697], [5.048419, 0.0, 3.581311], [12.41679, 1.5195, 3.581311], [14.814208, 0.0, 3.595085], [7.445836, 1.5195, 3.595085], [5.030622, 0.0, 0.027549], [12.398994, 1.5195, 0.027549], [13.061064, 0.0, 4.563876], [5.692693, 1.5195, 4.563876], [14.70209, 0.0, 1.767698], [7.333718, 1.5195, 1.767698], [3.389597, 0.0, 2.823726], [10.757969, 1.5195, 2.823726]]}, "structure_after_relaxing_A": {"symbols": ["O", "O", "O", "O", "O", "O", "O", "O", "O", "O", "O", "O", "Al", "Al", "Al", "Ga", "Ga", "Ga", "Ga", "Ga"], "cell": [[14.736743, 0.0, 0.0], [0.0, 3.039, 0.0], [3.445136, 0.0, 4.581232]], "positions": [[3.366894, 0.0, 0.989491], [10.685802, 1.5195, 0.977762], [13.026165, -0.0, 0.95332], [5.727219, 1.5195, 0.944212], [8.285823, -0.0, 1.168453], [15.57376, 1.5195, 1.206812], [9.942238, 0.0, 3.404323], [2.515341, 1.5195, 3.410379], [5.099283, 0.0, 3.573707], [12.503908, 1.5195, 3.625281], [14.843493, 0.0, 3.618085], [7.559053, 1.5195, 3.590447], [5.052019, 0.0, 0.01432], [12.354915, 1.5195, 0.018298], [13.170861, 0.0, 4.571819], [5.798531, 1.5195, 4.563366], [14.681985, -0.0, 1.752213], [7.394393, 1.5195, 1.723624], [3.406225, 0.0, 2.856964], [10.83089, 1.5195, 2.849446]]}}], "superlattice": {"thicknesses_A": {"β-Al₀.₇₅Ga₁.₂₅O₃": 13.7, "β-Al₀.₇₅In₀.₅Ga₀.₇₅O₃": 14.4}, "atoms_held": [1, 4, 7, 10, 13, 16, 19, 22, 25, 28, 31, 34, 37, 40, 43, 46, 49, 52, 55, 58, 61, 64, 67, 70, 73, 76, 79, 82, 85, 88, 91, 94, 97, 100, 103, 106, 109, 112, 115, 118], "structure_before_relaxing_A": {"symbols": ["O", "O", "O", "O", "O", "O", "O", "O", "O", "O", "O", "O", "O", "O", "O", "O", "O", "O", "O", "O", "O", "O", "O", "O", "O", "O", "O", "O", "O", "O", "O", "O", "O", "O", "O", "O", "Al", "Al", "Al", "Al", "Al", "Al", "Al", "Al", "Al", "Ga", "Ga", "Ga", "Ga", "Ga", "Ga", "Ga", "Ga", "Ga", "Ga", "Ga", "Ga", "Ga", "Ga", "Ga", "O", "O", "O", "O", "O", "O", "O", "O", "O", "O", "O", "O", "O", "O", "O", "O", "O", "O", "O", "O", "O", "O", "O", "O", "O", "O", "O", "O", "O", "O", "O", "O", "O", "O", "O", "O", "In", "In", "In", "Al", "Al", "Al", "In", "In", "In", "Al", "Al", "Al", "Al", "Al", "Al", "Ga", "Ga", "Ga", "Ga", "Ga", "Ga", "Ga", "Ga", "Ga"], "cell": [[14.736743, 0.0, 0.0], [0.0, 3.039, 0.0], [5.915437, 0.0, 28.142979]], "positions": [[3.366894, 0.0, 0.989491], [6.81203, 0.0, 5.570723], [10.257166, 0.0, 10.151955], [10.685802, 1.5195, 0.977762], [14.130938, 1.5195, 5.558994], [2.839331, 1.5195, 10.140226], [13.026165, 0.0, 0.95332], [1.734558, 0.0, 5.534552], [5.179694, 0.0, 10.115784], [5.727219, 1.5195, 0.944212], [9.172355, 1.5195, 5.525444], [12.617491, 1.5195, 10.106676], [8.285823, 0.0, 1.168453], [11.730959, 0.0, 5.749685], [15.176095, 0.0, 10.330917], [0.837017, 1.5195, 1.206812], [4.282153, 1.5195, 5.788044], [7.727289, 1.5195, 10.369276], [9.942238, 0.0, 3.404323], [13.387374, 0.0, 7.985555], [16.83251, 0.0, 12.566787], [2.515341, 1.5195, 3.410379], [5.960477, 1.5195, 7.991611], [9.405613, 1.5195, 12.572843], [5.099283, 0.0, 3.573707], [8.544419, 0.0, 8.154939], [11.989555, 0.0, 12.736171], [12.503908, 1.5195, 3.625281], [15.949044, 1.5195, 8.206513], [4.657437, 1.5195, 12.787745], [14.843493, 0.0, 3.618085], [3.551886, 0.0, 8.199317], [6.997022, 0.0, 12.780549], [7.559053, 1.5195, 3.590447], [11.004189, 1.5195, 8.171679], [14.449325, 1.5195, 12.752911], [5.052019, 0.0, 0.01432], [8.497155, 0.0, 4.595552], [11.942291, 0.0, 9.176784], [12.354915, 1.5195, 0.018298], [1.063308, 1.5195, 4.59953], [4.508444, 1.5195, 9.180762], [13.170861, 0.0, 4.571819], [16.615997, 0.0, 9.153051], [5.32439, 0.0, 13.734283], [5.798531, 1.5195, 4.563366], [9.243667, 1.5195, 9.144598], [12.688803, 1.5195, 13.72583], [14.681985, 0.0, 1.752213], [3.390378, 0.0, 6.333445], [6.835514, 0.0, 10.914677], [7.394393, 1.5195, 1.723624], [10.839529, 1.5195, 6.304856], [14.284665, 1.5195, 10.886088], [3.406225, 0.0, 2.856964], [6.851361, 0.0, 7.438196], [10.296497, 0.0, 12.019428], [10.83089, 1.5195, 2.849446], [14.276026, 1.5195, 7.430678], [2.984419, 1.5195, 12.01191], [13.424743, 0.0, 14.844442], [16.863667, 0.0, 19.644203], [5.565848, 0.0, 24.443964], [6.49937, 1.5195, 14.732892], [9.938294, 1.5195, 19.532653], [13.377218, 1.5195, 24.332414], [8.816479, 0.0, 14.666933], [12.255403, 0.0, 19.466694], [15.694327, 0.0, 24.266455], [15.958721, 1.5195, 15.030627], [4.660902, 1.5195, 19.830388], [8.099826, 1.5195, 24.630149], [3.734398, 0.0, 15.093038], [7.173322, 0.0, 19.892799], [10.612246, 0.0, 24.69256], [11.115261, 1.5195, 15.048205], [14.554185, 1.5195, 19.847966], [17.993109, 1.5195, 24.647727], [5.624728, 0.0, 17.164653], [9.063652, 0.0, 21.964414], [12.502576, 0.0, 26.764175], [12.946211, 1.5195, 17.2766], [16.385135, 1.5195, 22.076361], [19.824059, 1.5195, 26.876122], [15.346908, 0.0, 17.658114], [18.785832, 0.0, 22.457875], [7.488013, 0.0, 27.257636], [8.130287, 1.5195, 17.264446], [11.569211, 1.5195, 22.064207], [15.008135, 1.5195, 26.863968], [10.665414, 0.0, 17.392091], [14.104338, 0.0, 22.191852], [17.543262, 0.0, 26.991613], [17.625905, 1.5195, 17.545061], [6.328086, 1.5195, 22.344822], [9.76701, 1.5195, 27.144583], [15.31577, 0.0, 13.76984], [4.017951, 0.0, 18.569601], [7.456875, 0.0, 23.369362], [8.167887, 1.5195, 13.704882], [11.606811, 1.5195, 18.504643], [15.045735, 1.5195, 23.304404], [8.804665, 0.0, 18.495977], [12.243589, 0.0, 23.295738], [15.682513, 0.0, 28.095499], [15.94174, 1.5195, 18.626096], [19.380664, 1.5195, 23.425857], [2.167408, 1.5195, 0.082639], [10.365664, 0.0, 15.582693], [13.804588, 0.0, 20.382454], [17.243512, 0.0, 25.182215], [17.626593, 1.5195, 15.707205], [6.328774, 1.5195, 20.506966], [9.767698, 1.5195, 25.306727], [13.771756, 0.0, 16.696457], [17.21068, 0.0, 21.496218], [5.912861, 0.0, 26.295979], [6.47816, 1.5195, 16.571279], [9.917084, 1.5195, 21.37104], [13.356008, 1.5195, 26.170801]]}, "structure_after_relaxing_A": {"symbols": ["O", "O", "O", "O", "O", "O", "O", "O", "O", "O", "O", "O", "O", "O", "O", "O", "O", "O", "O", "O", "O", "O", "O", "O", "O", "O", "O", "O", "O", "O", "O", "O", "O", "O", "O", "O", "Al", "Al", "Al", "Al", "Al", "Al", "Al", "Al", "Al", "Ga", "Ga", "Ga", "Ga", "Ga", "Ga", "Ga", "Ga", "Ga", "Ga", "Ga", "Ga", "Ga", "Ga", "Ga", "O", "O", "O", "O", "O", "O", "O", "O", "O", "O", "O", "O", "O", "O", "O", "O", "O", "O", "O", "O", "O", "O", "O", "O", "O", "O", "O", "O", "O", "O", "O", "O", "O", "O", "O", "O", "In", "In", "In", "Al", "Al", "Al", "In", "In", "In", "Al", "Al", "Al", "Al", "Al", "Al", "Ga", "Ga", "Ga", "Ga", "Ga", "Ga", "Ga", "Ga", "Ga"], "cell": [[14.736743, 0.0, 0.0], [0.0, 3.039, 0.0], [5.915437, 0.0, 28.142979]], "positions": [[3.277497, 0.0, 0.952364], [6.81203, 0.0, 5.570723], [10.251301, 0.0, 10.150481], [10.869612, 1.5195, 0.975425], [14.130938, 1.5195, 5.558994], [2.857161, 1.5195, 10.10588], [13.130844, 0.0, 0.842971], [1.734558, 0.0, 5.534552], [5.179347, 0.0, 10.145016], [5.605332, 1.5195, 0.903911], [9.172355, 1.5195, 5.525444], [12.596354, 1.5195, 10.091599], [8.054989, 0.0, 1.221462], [11.730959, 0.0, 5.749685], [15.184613, 0.0, 10.355534], [0.912683, 1.5195, 1.18602], [4.282153, 1.5195, 5.788044], [7.71503, 1.5195, 10.364721], [9.932916, 0.0, 3.359939], [13.387374, 0.0, 7.985555], [17.058738, 0.0, 12.50613], [2.530646, 1.5195, 3.420949], [5.960477, 1.5195, 7.991611], [9.392532, 1.5195, 12.558916], [5.102716, 0.0, 3.545211], [8.544419, 0.0, 8.154939], [11.903568, 0.0, 12.835137], [12.51479, 1.5195, 3.633171], [15.949044, 1.5195, 8.206513], [4.76494, 1.5195, 12.836913], [14.850922, 0.0, 3.598512], [3.551886, 0.0, 8.199317], [7.0602, 0.0, 12.825548], [7.539345, 1.5195, 3.622624], [11.004189, 1.5195, 8.171679], [14.267808, 1.5195, 12.714499], [4.948557, 0.0, -0.019779], [8.497155, 0.0, 4.595552], [11.9259, 0.0, 9.167361], [12.491436, 1.5195, -0.116883], [1.063308, 1.5195, 4.59953], [4.517891, 1.5195, 9.16973], [13.182731, 0.0, 4.566553], [16.615997, 0.0, 9.153051], [5.405571, 0.0, 13.781996], [5.788084, 1.5195, 4.575589], [9.243667, 1.5195, 9.144598], [12.541189, 1.5195, 13.857629], [14.743008, 0.0, 1.709494], [3.390378, 0.0, 6.333445], [6.850595, 0.0, 10.963563], [7.207602, 1.5195, 1.787005], [10.839529, 1.5195, 6.304856], [14.253843, 1.5195, 10.860439], [3.394479, 0.0, 2.818285], [6.851361, 0.0, 7.438196], [10.271336, 0.0, 12.024527], [10.859819, 1.5195, 2.846282], [14.276026, 1.5195, 7.430678], [3.168827, 1.5195, 11.943936], [13.504391, 0.0, 14.882576], [16.863667, 0.0, 19.644203], [5.56443, 0.0, 24.441814], [6.342526, 1.5195, 14.748506], [9.938294, 1.5195, 19.532653], [13.334076, 1.5195, 24.389155], [8.734498, 0.0, 14.759327], [12.255403, 0.0, 19.466694], [15.683747, 0.0, 24.2507], [16.116564, 1.5195, 15.003233], [4.660902, 1.5195, 19.830388], [8.105977, 1.5195, 24.646033], [3.979481, 0.0, 15.044458], [7.173322, 0.0, 19.892799], [10.582627, 0.0, 24.64549], [11.048249, 1.5195, 15.087347], [14.554185, 1.5195, 19.847966], [17.989629, 1.5195, 24.63948], [5.673197, 0.0, 17.244533], [9.063652, 0.0, 21.964414], [12.273741, 0.0, 26.835905], [12.942734, 1.5195, 17.274993], [16.385135, 1.5195, 22.076361], [19.837549, 1.5195, 26.87696], [15.360905, 0.0, 17.673063], [18.785832, 0.0, 22.457875], [7.573119, 0.0, 27.163878], [8.14614, 1.5195, 17.244638], [11.569211, 1.5195, 22.064207], [14.866747, 1.5195, 26.874014], [10.667659, 0.0, 17.419055], [14.104338, 0.0, 22.191852], [17.494927, 0.0, 26.950192], [17.672314, 1.5195, 17.488914], [6.328086, 1.5195, 22.344822], [9.920672, 1.5195, 27.161499], [15.383573, 0.0, 13.778038], [4.017951, 0.0, 18.569601], [7.470102, 0.0, 23.375458], [8.049787, 1.5195, 13.833974], [11.606811, 1.5195, 18.504643], [15.028355, 1.5195, 23.311293], [8.790942, 0.0, 18.504401], [12.243589, 0.0, 23.295738], [15.627424, 0.0, 28.069228], [15.95773, 1.5195, 18.622616], [19.380664, 1.5195, 23.425857], [2.305391, 1.5195, -0.044301], [10.310396, 0.0, 15.638191], [13.804588, 0.0, 20.382454], [17.228022, 0.0, 25.140256], [17.812952, 1.5195, 15.626746], [6.328774, 1.5195, 20.506966], [9.789913, 1.5195, 25.315883], [13.788363, 0.0, 16.738203], [17.21068, 0.0, 21.496218], [5.938389, 0.0, 26.282255], [6.465331, 1.5195, 16.586483], [9.917084, 1.5195, 21.37104], [13.171554, 1.5195, 26.254725]]}}, "run_times": ["r²SCAN relaxation of a strained layer in the DFT code (20 atoms): 34 s on 16 vCPUs (AMD EPYC).", "r²SCAN bands and permittivity of a strained layer in the DFT code (20 atoms): 53 s on 16 vCPUs (AMD EPYC).", "r²SCAN, HSE06, dielectric-dependent hybrid and spin–orbit levels of a strained layer in the DFT code (20 atoms): 96 s on 16 vCPUs (AMD EPYC).", "r²SCAN relaxation of a strained layer in the DFT code (20 atoms): 46 s on 16 vCPUs (Intel Xeon).", "r²SCAN bands and permittivity of a strained layer in the DFT code (20 atoms): 166 s on 16 vCPUs (AMD EPYC).", "r²SCAN, HSE06, dielectric-dependent hybrid and spin–orbit levels of a strained layer in the DFT code (20 atoms): 38 s on 16 vCPUs (AMD EPYC).", "r²SCAN relaxation of the superlattice (120 atoms): 55 s on 16 vCPUs (AMD EPYC)."]}